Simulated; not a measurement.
{"formula": "Cs2CoSiO4", "space_group": "Cmc2_1", "property": "refractive index and optical absorption", "method": {"name": "r²SCAN+U by independent particles, moved to HSE06's gap, without excitons, local fields, phonons or spin–orbit coupling", "program": "dft", "known_error": "We have no test on magnets, and in our tests on 54 other crystals with direct gaps over 1.2 eV, it missed the refractive index measured below the gap by 3% on average."}, "notes": ["In a magnet one shift for all transitions is crude, and those within an ion's own shell, which colour many such crystals, are missing.", "The onsets share the error of HSE06's gap. In our tests on 44 magnetic insulators of 3d metals, HSE06 missed the measured gap, mostly an edge of absorption, by 0.7 eV on average, and was usually too wide.", "The remaining notes are on the crystal's structure and ground state.", "In our tests on oxides, the gap in r²SCAN with a U missed measured ones by 0.5 eV on average, and was about as often too wide as too narrow.", "r²SCAN+U can choose the wrong magnetic order, or give one to a crystal that really has none."], "caution": "Some of these results are doubtful; see the notes after them.", "values": {"refractive_index_at_long_wavelengths": 1.71, "electronic_permittivity": 2.93, "refractive_index_at_589_nm": 1.74, "refractive_index_at_589_nm_by_polarisation": {"along a": 1.74, "along b": 1.73, "along c": 1.74}, "birefringence_at_long_wavelengths": 0.01, "birefringence_at_589_nm": 0.012, "abbe_number": 44, "onset_of_direct_absorption_at_1_per_μm_eV": 4.57, "onset_above_band_gap_eV": 0.15, "onset_of_direct_absorption_at_10_per_μm_eV": 5.29, "direct_absorption_at_589_nm_per_μm": 0, "efficiency_of_an_ideal_solar_cell_0.5_μm_thick_by_direct_absorption_percent": 0.0}, "structure": {"cell": {"a": 5.84, "b": 12.488, "c": 8.148}, "sites": [["Cs", "4a", 0, 0.0742, 0], ["Cs", "4a", 0, 0.4068, 0.8536], ["Co", "4a", 0, 0.2069, 0.5788], ["Si", "4a", 0, 0.3025, 0.2929], ["O", "4a", 0, 0.1731, 0.3347], ["O", "4a", 0, 0.3554, 0.479], ["O", "8b", 0.2277, 0.3408, 0.1925]], "relaxed_in": "r²SCAN+U (U = 2.3 eV on Co)", "starting_structure": "a measured one from the Crystallography Open Database"}, "ground_state": {"method": "r²SCAN+U", "program": "dft", "energy_above_hull_meV_per_atom": 0, "magnetic_order": "antiferromagnetic"}, "notes_on_the_results": {"notes": ["Every transition is moved up by 0.84 eV, which makes the least direct gap 4.43 eV, as in HSE06. That is also its band gap, to within 0.02 eV.", "The transition across r²SCAN+U's least direct gap is forbidden or nearly so: its Kane energy 2|p|²/m is under 0.01 eV. The first transition at that point whose mean Kane energy is 1 eV or more lies 2.07 eV higher.", "The polarisations' onsets lie close together: their spread, from where one reaches 1 per μm to where all do, is 0.05 eV.", "Up to 11 eV, the mean ε₂, smoothed, has peaks of 0.29 at 4.7 eV, 0.62 at 5.3 eV, 1.4 at 6.7 eV and 2.5 at 9.8 eV.", "The order of its spins splits polarisations that the given structure makes alike, so the spread of the onsets is unsure, and the birefringence may owe something to that order."]}, "run_times": {"this_property": ["HSE06 single point with band energies (32 atoms, 12 k-points, bands at 8 k-points, spin-polarised): 3.5 min on 16 vCPUs (AMD EPYC).", "r²SCAN+U single point with independent-particle optics, 2 runs (32 atoms, 96 k-points, spin-polarised): 2.2 min (1 k-point for the optics, 83 empty bands) and 68 min (136 empty bands) on 16 vCPUs (AMD EPYC).", "Together these used 20 vCPU-hours."]}}